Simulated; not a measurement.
{"formula": "Co1.5Rh0.5Si", "space_group": "Pnma", "property": "random alloy", "of": {"alloy": "(Co1-xRhx)2Si", "x": 0.25}, "method": {"name": "r²SCAN on a special quasirandom cell of 60 atoms, at 0 K and without the entropy of mixing", "program": "The DFT code, and icet 4.0 for the arrangement", "known_error": "We have no test on such alloys, and in our tests on eight alloys of two metals, the mixing energy missed the measured or fitted one by 17 meV per atom on average, and by 48 in Cu–Au."}, "notes": ["In our tests on metals, r²SCAN made strong magnets' moments 14% too large on average, and gave moments to many that have no magnetic order, which can also shift a mixing energy.", "The distances are means over each shared site's 13 nearest atoms.", "Rh is spread evenly over 2 kinds of site, though real atoms may prefer one.", "The formation energy is relative to ferromagnetic fcc Co (lower in r²SCAN than its usual form), fcc Rh and diamond Si.", "r²SCAN puts the magnetic metals Cr, Fe and Co too low in energy beside many of their compounds, so one that has been made can seem unstable, most of all where that element is among its competing phases. In our tests, the formation energies of CoSb, Co₂P, Zr₂Co, HfCo₂, FeGe, FeSi and Cr₃Si lay about 0.1 to 0.2 eV per atom above measured ones, but those of Pt's alloys with Cr or Fe (CrPt₃, FePt, FePt₃ and Fe₃Pt) lay about as far below."], "structure": {"cell": {"a": 5.049, "b": 3.78, "c": 7.083}, "sites": [[{"Co": 0.75, "Rh": 0.25}, "4c", 0.0314, 0.25, 0.2141], [{"Co": 0.75, "Rh": 0.25}, "4c", 0.1702, 0.25, 0.5642], ["Si", "4c", 0.2107, 0.25, 0.8949]], "relaxed_in": "r²SCAN", "starting_structure": "one between the relaxed Co2Si and Rh2Si, both begun in the structure of Co2Si, which is a measured one from the Crystallography Open Database"}, "values": {"mixing_energy_meV_per_atom": 27.2, "interaction_parameter_eV_per_shared_site": 0.217, "formation_energy_eV_per_atom": -0.397, "net_spin_moment_μB_per_atom": 0.47, "mean_sizes_of_spin_moments_in_atomic_spheres_μB": {"Co": 1.04, "Rh": 0.13}, "density_g_per_cm3": 8.25, "volume_Å3_per_atom": 11.26, "volume_above_vegards_law_percent": 1.7, "mean_nearest_neighbour_distances_Å": {"Co–Co": 2.62, "Co–Rh": 2.67, "Co–Si": 2.44, "Rh–Rh": 2.72, "Rh–Si": 2.49}}, "ground_state": {"method": "r²SCAN", "program": "dft", "energy_above_hull_meV_per_atom": 55}, "notes_on_the_results": {"notes": ["Among measured and predicted phases the hull is of Co3Si (Fm-3m), Rh3Si2 (P-3m1) and CoSi (P2_13), and lies 28 meV per atom below the end members in this structure, from which the mixing energy is taken.", "The mixing energy takes the end members on the cell's own k-points, and would be 27.2 meV per atom with them on their usual meshes. In our tests on small cells of metals, the k-points left errors of up to 4 meV per atom in the mixing energy.", "The cell's spins were started in the ferromagnetic order that was found for Co2Si. No other start was tried, so a lower state may exist, and a real alloy's spins may be disordered. The mixing energy is taken from each end member's own lowest state, which for Rh2Si has no moments.", "The structure is the supercell's average, in Co2Si's symmetry, and the atoms lie up to 0.20 Å from its sites. A learned potential took the relaxation's first steps, and DFT finished it."]}, "run_times": {"this_property": ["r²SCAN single point, 13 runs: from 8 s (12 atoms, 72 k-points, spin-polarised) to 2.4 min (24 atoms, 350 k-points, spin-polarised) on 4 vCPUs, summing to 12 min.", "r²SCAN single point (12 atoms, 700 k-points, spin-polarised): 23 s on 16 vCPUs (Intel Xeon).", "r²SCAN relaxation, 3 runs (spin-polarised): from 15 s (12 atoms, 320 k-points, 7 steps) to 34 s (24 atoms, 150 k-points, 6 steps) on 16 vCPUs (AMD EPYC), summing to 79 s.", "r²SCAN relaxation, 2 runs (24 atoms, spin-polarised, 6 steps): 4 s (160 k-points) and 5 s (150 k-points) on one H100 GPU.", "r²SCAN single point, 7 runs (spin-polarised, light settings): from 1.9 min (12 atoms, 336 k-points) to 6.5 min (24 atoms, 192 k-points) on 4 vCPUs (Intel Xeon), summing to 26 min.", "r²SCAN single point, 2 runs (spin-polarised, light settings): 45 s (12 atoms, 336 k-points) and 3.1 min (24 atoms, 200 k-points) on one H100 GPU.", "r²SCAN single point with band energies (12 atoms, 700 k-points, bands at 310 k-points, spin-polarised): 1.9 min on 4 vCPUs (Intel Xeon 6975P-C).", "The learned potential PET-MAD, first guess at the structure, which DFT may not use (12 atoms): 14 s on 4 vCPUs (AMD EPYC).", "r²SCAN single point, 4 runs (12 atoms): from 13 s (280 k-points, light settings) to 31 s (540 k-points) on 4 vCPUs (Intel Xeon), summing to 74 s.", "r²SCAN single point, 11 runs: from 4 s (12 atoms, 280 k-points, spin-polarised, light settings) to 9.2 min (60 atoms, 150 k-points, spin-polarised) on 16 vCPUs, summing to 13 min.", "r²SCAN relaxation, 4 runs: from 18 s (12 atoms, 240 k-points, 7 steps) to 8.6 min (60 atoms, 75 k-points, spin-polarised, 5 steps) on 16 vCPUs (Intel Xeon), summing to 9.8 min.", "r²SCAN single point with band energies (12 atoms, 280 k-points, bands at 250 k-points): 9 s on 16 vCPUs (Intel Xeon).", "The learned potential PET-OMat, relaxations of the shaken end members, with the choice of their supercell (60 atoms): 21 s on 4 vCPUs (AMD EPYC).", "icet and the learned potential PET-OMat, search for a special quasirandom structure, and its relaxation to start DFT from (60 atoms): 29 s on 4 vCPUs (AMD EPYC).", "Together these used 9.3 vCPU-hours and 4.0 min of an H100.", "Its runs, timed or not, include those on its pure end members."]}}